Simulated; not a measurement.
{"film": "amorphous Ga–Zn oxide (Ga:Zn = 1:1)", "defect": "a doubly ionised oxygen vacancy", "series": "Oxygen vacancies in whole cells of amorphous In–Ga–Zn oxides, from film to film", "method": "Plane-wave PAW DFT in our DFT code, at the one k-point (¼, ¼, ¼) and at the film's own fixed lattice. r²SCAN found the structures, with the middle of a smooth cutoff at 330 eV in the searches and then at 540 eV. HSE06, DD-PBE0 and HISS are single points at those structures, at 510 eV. DD-PBE0 has 1/ε∞ = 0.306 of exact exchange, by the film's calculated ε∞, and HISS is a double range-separated hybrid. An even number of electrons was relaxed without spin, and then tested for a lower magnetic state in r²SCAN, but not in the hybrids. \"HSE06, relaxed\" has each structure converged again in HSE06. The search alone was at the k-point (½, ½, ½). A site is named by the metals about its O in the perfect film. A vacancy's site is the O's place that is left over when all O are matched to those by the least movement. The vacancy was relaxed at every O, and again with each near O halfway into it. Further starts came from a learned potential, which relaxed nine hard shakes at every O, and annealed the 16 lowest sites for 16 ps at up to 900 K. The neutral vacancy was relaxed at every O and about the lowest ionised forms, with metals drawn together, but had no anneal of its own, which may raise the level. A neutral form counts only if it keeps its electrons, though one that gives them to the conduction band may lie lower. A minimum or a hop wasn't kept if its atoms that move over 0.5 Å (16 or more, for a neutral form) form a chain across the cell, and so join their own images. A glass can relax for good when it's disturbed. So at low or limiting minima the defect was undone and the film relaxed, and any gain of over 0.05 eV was added back there, and at each minimum that is nearer to that film than to the first. That test can miss a gain, so a low site may still owe some of its depth to one. It can also find a gain that a form hadn't taken, which puts that form too high. A vacancy's O was put back in its own place and in other holes, 24 of them for the lowest sites. A minimum's chain across the cell was counted from the first film. But once the search had ended, up to two refused minima of charge +2 were tested further, if they lay over 0.05 eV under the lowest and had no chain as counted from a film that had relaxed for good. Each was kept if it stayed that low after more tests for a gain, and also after allowing for its change against plain vacancies in a cell four times as large. A gain that those tests found was also added back at any kept minimum that is nearer to its film than to every earlier one. The table's energies are r²SCAN single points at 540 eV on the search's structures. An O's lowest minimum may also be one that the search for hops came upon, and the low sites were searched hardest. The cell's lowest were relaxed again at 540 eV. A linear fit of ours, of the hybrids' energies to interatomic distances, then picked any further minima of charge +2 that a hybrid might put under the lowest, and up to three of those were converged too. One was passed over if it lay in another relaxed film, or if its own or a neighbour's undoing showed a gain in r²SCAN, or by that fit one of over half its depth in a hybrid. No value is the fit's. A formation energy has the Fermi level at the same method's conduction edge, with the atoms at rest, counts O from ½O₂ and H from ½H₂, and has Kumagai and Oba's correction for a charge's images, as the mean over the cell's converged structures at that charge. The level is the Fermi level at which the lowest forms that were found at the two charges tie, wherever they lie in the cell. It's counted from that edge, so one in the gap is negative. Lengths, charges and harmonic wavenumbers are r²SCAN's. In, Ga and Zn count as bonded to O within 2.65, 2.35 and 2.5 Å, and to H within 2.45, 2.2 and 2.25. A bond to O is broken or made if it passes that by 0.15 Å on both sides.", "film's_making": "The film is modelled by 8 cubic, periodic and stoichiometric cells of 162 atoms, with no surface and no hydrogen of their own. A learned potential cooled each from a melt, at 10 K/ps from 1,900 to 700 K, at no pressure. r²SCAN relaxed the cells to zero pressure, though a cube keeps a shear stress of about 1 GPa, and aged them: it put a vacancy (neutral, and +2) or a proton at each O, or a hydride beside each metal atom, relaxed, undid that and relaxed again, and kept any form that was over 0.04 eV lower with no O–O or metal–metal bond. A wider search can still find lower ones. A sputtered or ALD film isn't made so, and its structure may differ.", "known_errors": "In six cells of different compositions, r²SCAN's search for the ionised vacancy went on with more starts at every O, about 65% more hops and a longer anneal at 1,000 K, which lowered the lowest site in two, by 0.05 and 0.15 eV (2 and 10% of the long-range barrier). None of those cells was of lowered density. A minimum that is nearer to several relaxed films than to the first takes the greatest of their gains, which may be too much. At the search's own sites every method takes r²SCAN's gain, which the lowest has in about a third of the cells. Some of a site's depth in a hybrid may be a gain of the film's that r²SCAN lacks. The remaining tests were of defects at single sites in such films. Forms in five compositions were relaxed again in cells eight times as large, in r²SCAN at the lower cutoff and with no new search. Some bare vacancies then gave their electrons to the band, and fell by 0.4 to 1.5 eV (30% of r²SCAN's gap or more), so the small cell can hold forms that a film wouldn't. They were all three neutral ones whose filled level lay within 0.3 eV of the conduction edge, three of 13 from there to 0.7, and seven of nine at +1 within 0.6, but none of 13 deeper forms. With electrons kept at the defect, 39 levels moved by 0.05 eV (root mean square; 4% of that gap), and 81 formation energies by 0.06, but 20 others, in which more than five atoms move over 0.5 Å, by 0.18 (15%). At the same structures, 16 r²SCAN levels differed in VASP by 0.04 eV, and 40 formation energies by 0.07 (root mean squares; 3 and 5% of the gap). From each method's conduction edge, 29 levels lay on average 0.57 eV higher in r²SCAN than in the RPA with G₀W₀'s edge, and 0.40 higher in HSE06 (19 and 14% of G₀W₀'s gap). DD-PBE0's and HISS's differed from the RPA's by 2 and 5% of it (root mean squares), though their gaps are 17% wider.", "lab_check": "We found no measured thermodynamic level or formation energy of this defect in an amorphous film, so those and their trends with composition are unchecked. In crystalline ZnO, each method makes the vacancy deep, with no stable +1 charge, as is observed. Its filled level's depth there was 32% (1.0 eV) less than its absorption peak's energy in HSE06, which misses our bar of 0.8 eV, and 9 to 11% less in DD-PBE0 and HISS. With no bar set, 53 neutral vacancies' filled levels in amorphous InGaZnO₄ were compared with the mean optical depths of states in two sorts of transistor, which were put down to vacancies only by comparison with DFT. On average HSE06's were 17 and 31% too shallow, DD-PBE0's 36 and 13% too deep, and HISS's within 15%. HSE06's gap of amorphous InGaZnO₄ is 21% under measured ones, and DD-PBE0's and HISS's are 8 to 9% over.", "cell": {"name": "cell 8", "atoms": "Ga36 Zn36 O90", "side_Å": 12.65, "film's_density_g/cm³": 5.17, "defects_per_cm³": "5e+20"}, "table_in_r²SCAN": {"columns": "the O that was taken out and its metals; after a plain relaxation, the O whose place is vacant, the furthest move of an atom in Å and the energy; and the energy of the lowest minimum that was found with the first O's place vacant. Energies are in eV, over the table's lowest.", "rows": ["72 Ga3 72 1.1 2.81 2.81", "73 Ga2Zn 73 1.5 2.11 2.11", "74 Ga2Zn 143 1.9 2.36 none", "75 Ga2Zn 75 1.3 1.92 1.85", "76 Ga3 76 1.0 1.18 0.99", "77 GaZn3 77 0.9 2.48 2.48", "78 Ga2Zn 78 1.0 3.91 3.82", "79 GaZn2 79 1.1 1.26 0.90", "80 Ga2Zn2 80 1.1 2.47 2.47", "81 Ga2Zn2 143 2.3 1.16 2.41", "82 Ga2Zn 82 1.0 2.80 2.45", "83 GaZn3 83 0.6 3.27 3.27", "84 Ga2Zn2 84 1.1 2.50 2.50", "85 Ga2Zn 85 1.1 3.71 3.71", "86 Ga2Zn 86 1.3 1.74 1.74", "87 Ga2Zn 87 0.9 3.11 2.61", "88 GaZn3 88 0.9 1.30 1.06", "89 GaZn3 89 0.9 0.35 0.00", "90 GaZn2 90 1.2 2.21 1.80", "91 GaZn3 91 0.4 4.76 4.76", "92 Ga2Zn 92 1.2 2.34 2.19", "93 Ga2Zn 93 1.4 2.91 2.91", "94 Ga2Zn2 94 1.3 1.10 0.60", "95 Ga2Zn 95 1.0 4.08 4.08", "96 GaZn2 96 1.2 3.14 2.33", "97 Zn3 89 1.9 0.56 1.47", "98 GaZn3 98 1.2 1.22 0.42", "99 Ga2 99 0.8 3.33 3.33", "100 GaZn3 100 0.9 3.61 3.40", "101 Ga2Zn 101 1.3 3.40 2.20", "102 Ga3 102 1.1 1.53 1.44", "103 GaZn2 103 1.1 2.75 2.75", "104 Ga2Zn2 104 1.0 2.02 1.47", "105 GaZn2 105 1.1 3.30 3.27", "106 Ga2Zn 106 0.9 1.90 1.83", "107 Zn4 107 0.6 2.71 2.55", "108 Ga2Zn2 108 1.1 1.54 1.54", "109 Ga2Zn 109 1.6 1.44 0.61", "110 Ga3Zn 110 1.0 1.54 1.38", "111 Ga2Zn 111 0.9 1.95 1.91", "112 Ga2Zn2 112 0.8 2.78 2.22", "113 GaZn3 124 2.7 1.09 none", "114 GaZn3 114 1.0 2.90 2.90", "115 Ga3 115 1.3 3.05 3.05", "116 GaZn3 121 2.2 1.02 none", "117 GaZn3 117 0.8 2.50 2.50", "118 Ga2Zn2 121 2.0 0.84 none", "119 Ga2Zn 119 1.1 1.73 1.70", "120 GaZn2 120 1.1 2.09 2.09", "121 Ga2Zn2 121 0.7 0.67 0.63", "122 GaZn2 122 0.9 2.05 1.75", "123 Ga2Zn 123 0.8 3.78 3.78", "124 Ga2Zn 124 0.8 1.11 0.62", "125 Ga2Zn 125 0.8 1.63 1.29", "126 GaZn3 126 1.3 1.83 1.83", "127 GaZn3 127 1.2 2.32 2.32", "128 Ga2Zn 124 2.6 1.09 2.81", "129 Ga2Zn2 129 0.5 1.88 1.17", "130 Ga2 130 1.1 1.83 1.58", "131 Ga2Zn 131 1.3 1.53 0.29", "132 Ga2Zn 132 0.6 3.09 2.75", "133 GaZn3 133 0.9 1.81 1.44", "134 Ga3Zn 134 0.7 2.85 2.85", "135 Ga2Zn 135 0.8 3.84 3.84", "136 Ga2Zn 136 1.2 3.06 3.03", "137 GaZn3 137 1.1 3.08 2.54", "138 Ga2Zn 138 1.5 3.25 3.25", "139 Ga2Zn 139 1.3 2.73 1.83", "140 Zn4 140 0.8 2.84 2.30", "141 Ga3 141 1.4 2.13 2.09", "142 Ga2Zn 142 1.0 3.53 3.53", "143 GaZn2 143 0.8 0.87 0.48", "144 GaZn2 144 0.9 2.24 2.24", "145 Ga2Zn 145 1.3 3.33 3.33", "146 GaZn3 146 0.8 2.88 2.59", "147 GaZn3 147 0.6 3.04 2.30", "148 GaZn2 79 1.8 1.75 1.84", "149 Ga2Zn2 149 1.2 2.34 1.54", "150 GaZn2 150 0.9 1.67 1.67", "151 GaZn3 151 1.6 2.78 2.29", "152 Ga2Zn 125 1.6 2.72 2.91", "153 Ga2Zn 153 0.7 3.37 3.37", "154 Ga2Zn 154 1.1 2.37 2.07", "155 Ga2Zn2 155 0.8 2.29 1.45", "156 Ga3 156 1.1 1.88 1.50", "157 Ga2Zn 157 1.2 3.67 1.84", "158 GaZn2 158 0.9 2.71 2.60", "159 GaZn3 159 1.3 1.66 1.40", "160 Ga2Zn 160 1.1 3.72 3.60", "161 Ga3 161 1.2 3.96 3.96"], "after_a_plain_relaxation": {"mean_eV": 2.37, "standard_deviation_eV": 0.93, "mean_by_metals_eV": {"Ga2Zn2": "1.80 at 12 sites", "GaZn2": "2.17 at 12 sites", "GaZn3": "2.31 at 19 sites", "Ga3": "2.36 at 7 sites", "Ga2Zn": "2.70 at 33 sites"}}}, "cell's_gap_eV": {"r²SCAN": 1.34, "HSE06": 2.56, "DD-PBE0": 3.82, "HISS": 3.46, "HSE06, relaxed": 2.6}, "lowest_at_charge_+2": [{"site": "O 89 (GaZn3)", "its_metals_in_the_perfect_film_(and_how_many_O_each_has)": "Zn at 1.86 Å (5 O), Ga at 1.97 Å (5 O), Zn at 2.01 Å (5 O), Zn at 2.01 Å (5 O)", "film's_change": {"furthest_move": "O by 1.31 Å", "move_over_0.5_Å": "3 O and 1 Zn", "bonds_broken": "3 Zn–O", "bonds_made": "3 Zn–O"}, "atoms_within_3.5_Å_xyz": "O 0.51 -1.42 0.74; Zn -0.15 0.11 1.76; Zn 1.22 -1.29 -1.01; O -2.27 0.30 -0.27; Zn -1.32 0.28 -1.94; Ga 1.36 1.89 -0.53; O 2.17 0.35 -1.07; O 0.84 1.94 1.29; O -0.07 1.94 -1.76; O -0.33 -1.52 -2.30; Ga -0.65 -2.64 1.44; O -1.66 1.29 2.37; Zn -3.15 -1.36 -0.04; O -1.92 -2.92 0.08", "formation_energy_eV": {"r²SCAN": 2.35, "HSE06": 2.67, "DD-PBE0": 3.76, "HISS": 3.57, "HSE06, relaxed": 2.7}}, {"site": "O 89 (GaZn3)", "its_metals_in_the_perfect_film_(and_how_many_O_each_has)": "Zn at 1.86 Å (5 O), Ga at 1.97 Å (5 O), Zn at 2.01 Å (5 O), Zn at 2.01 Å (5 O)", "film's_change": {"furthest_move": "O by 1.32 Å", "move_over_0.5_Å": "4 O and 2 Zn", "bonds_broken": "1 Ga–O and 4 Zn–O", "bonds_made": "4 Zn–O"}, "atoms_within_3.5_Å_xyz": "O 0.48 -1.43 0.70; Zn -0.23 0.04 1.78; Zn 1.21 -1.29 -1.04; Ga 1.34 1.85 -0.53; O -2.32 0.29 -0.24; Zn -1.41 0.20 -1.90; O 0.82 1.89 1.29; O 2.18 0.33 -1.09; O -0.09 1.89 -1.75; O -0.35 -1.53 -2.32; Ga -0.70 -2.65 1.36; O -1.64 1.30 2.40; Zn -3.01 -1.37 0.47; O -1.93 -1.60 2.24", "formation_energy_eV": {"r²SCAN": 2.55, "HSE06": 2.86, "DD-PBE0": 3.95, "HISS": 3.75, "HSE06, relaxed": 2.89}}], "lowest_at_charge_0,_from_206_starts": [{"site": "O 99 (Ga2)", "film's_change": {"furthest_move": "Zn by 0.77 Å", "move_over_0.5_Å": "1 Zn, 1 O and 1 Ga", "bonds_broken": "1 Zn–O", "bonds_made": "1 Zn–O"}, "atoms_within_3.5_Å_xyz": "Ga -1.07 0.25 -0.72; Ga 0.00 -0.09 1.57; O -0.39 0.19 -2.46; O 1.52 -1.22 1.87; O -1.93 1.94 -1.04; O -2.63 -0.80 -1.05; O 0.46 1.27 2.74; O -1.22 -1.10 2.67; O 1.42 -2.23 -1.72; Zn 0.79 1.72 -2.54; O 0.85 2.90 -0.97; Zn 0.97 -1.02 -3.15", "formation_energy_eV": {"r²SCAN": 3.15, "HSE06": 2.98, "DD-PBE0": 3.07, "HISS": 3.34, "HSE06, relaxed": 2.98}}, {"site": "O 105 (GaZn2)", "film's_change": {"furthest_move": "Zn by 0.43 Å"}, "atoms_within_3.5_Å_xyz": "Zn -0.04 -0.70 1.28; Ga 0.78 1.33 -0.17; Zn -1.22 0.09 -0.97; O -0.50 -0.91 -2.46; O 2.61 0.90 -0.27; O 1.48 -2.01 1.33; O -1.31 -2.30 1.22; O 0.55 2.74 1.02; Zn 2.87 -1.03 0.11; O 0.04 0.28 3.05; O 0.76 2.43 -1.73; O -3.14 -0.55 -0.41; O -2.22 1.44 -1.97; Zn 1.11 -1.83 -2.69", "formation_energy_eV": {"r²SCAN": 3.18, "HSE06": 3.06, "DD-PBE0": 3.19, "HISS": 3.5, "HSE06, relaxed": 3.05}}], "level_(+2/0)_from_the_conduction_edge_eV": {"r²SCAN": 0.4, "HSE06": 0.15, "DD-PBE0": -0.34, "HISS": -0.11, "HSE06, relaxed": 0.14}, "methods_agree_on_its_sign": false, "notes": ["The defect was undone at 74 minima of charge +2, and gains of up to 0.17 eV were added back at 167 of all 623.", "In the search's r²SCAN a refused minimum lay 0.09 eV (4% of the long-range barrier) under the lowest site, in a film that had relaxed for good, with the gain that was then known added back. It wasn't kept, as after further tests for a gain it lay 0.09 eV under, and then rose by 0.17 in a cell four times as large."], "run_times": ["rough r²SCAN relaxations of a search, in our DFT code, 90 runs (161 to 162 atoms): 56 to 2,227 s each on 4 vCPUs (AMD EPYC, Intel Xeon).", "relaxations with a learned potential, and not DFT, 2 runs (161 atoms): 69 to 74 s each on one shared H100.", "anneals by molecular dynamics, and relaxations with a learned potential, and not DFT, 2 runs (161 atoms): 134 to 349 s each on one shared H100.", "r²SCAN single points at the search's sites, with the search for lower states, in our DFT code, 3 runs (161 atoms): 80 to 113 s each on one H100.", "r²SCAN single points at the search's sites, with the search for lower states, in our DFT code, 4 runs (161 atoms): 132 to 7,185 s each on 8 vCPUs (AMD EPYC, Intel Xeon).", "rough r²SCAN relaxations of a search, in our DFT code, 26 runs (161 atoms): 280 to 1,470 s each on 8 vCPUs (AMD EPYC, Intel Xeon).", "r²SCAN relaxation and single point, in our DFT code, 6 runs (161 to 162 atoms): 162 to 779 s each on 8 vCPUs (AMD EPYC, Intel Xeon).", "single points in HSE06, DD-PBE0, HISS, with the search for lower states, in our DFT code, 13 runs (161 to 162 atoms): 38 to 56 s each on one H100.", "HSE06 relaxation and single point, in our DFT code, 6 runs (161 to 162 atoms): 24 to 31 s each on one H100.", "single points in r²SCAN, HSE06, DD-PBE0, HISS, with the search for lower states, in our DFT code (162 atoms): 129 s on one H100.", "single points in HSE06, with the search for lower states, in our DFT code (162 atoms): 43 s on one H100.", "the whole cell's rough r²SCAN force constants, by finite differences, in our DFT code, 12 runs (161 atoms): 108 to 154 s each on one H100.", "r²SCAN saddle search and single point, in our DFT code, 10 runs (161 atoms): 175 to 885 s each on 8 vCPUs (AMD EPYC, Intel Xeon).", "HSE06 saddle search and single point, in our DFT code, 7 runs (161 atoms): 24 to 35 s each on one H100.", "single points in HSE06, DD-PBE0, HISS, with the search for lower states, in our DFT code, 3 runs (161 atoms): 608 to 763 s each on 16 vCPUs (AMD EPYC).", "the whole cell's rough r²SCAN force constants, by finite differences, in our DFT code (161 atoms): 2,057 s on 16 vCPUs (AMD EPYC).", "HSE06 saddle search and single point, in our DFT code, 3 runs (161 atoms): 554 to 1,112 s each on 16 vCPUs (AMD EPYC, Intel Xeon).", "the molecule O₂ in each method, in our DFT code (2 atoms): 79 s on one H200."]}